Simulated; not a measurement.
{"step": "Ru(cyclo[CCHCHCHCHCH])(tmm)* → Ru(tmm)* + cyclo[CCHCHCHCHCH]*", "abbreviations": {"tmm": "trimethylenemethane, C4H6"}, "face": "Ru(0001)", "about": "Part of a network of reactions for the thermal atomic layer deposition of Ru on itself. The slab was cut from the crystal at rev-vdW-DF2's lattice (a = 2.711, c = 4.276 Å), and is 6.4 Å thick, with its lowest 50% of atoms held. In rev-vdW-DF2's tests of this slab with Cl, CO and an adatom, a finer k-mesh than the energies' moved an energy of adsorption by up to 0.01 eV (0.5%), a wider cell (where the site was the same) by 0.01 eV (0.6%), and more held layers by 0.07 eV (3.3%), where the percentages are of those energies' mean size.", "method": "Plane-wave PAW DFT in our DFT code. rev-vdW-DF2 made the structures and vibrations, from starts that learned potentials proposed, and r²SCAN+rVV10, optB88-vdW and RPBE are single points on those structures. optB88-vdW is close kin to rev-vdW-DF2, so their agreement shows little, and RPBE has no dispersion, so it binds large fragments too weakly. A star marks what is adsorbed. Each fragment is alone in its cell on a clean face, where a film that grows is crowded and rough. Energies are electronic, with no zero-point energy unless they say so. The slab is Ru100, with its lowest 50 atoms held, in a cell of 1.59 nm² by 25 Å, with a dipole correction. Its k-mesh is 2×2 shifted for structures and 3×3 shifted for energies, which are extrapolated from a Gaussian smearing of 0.2 eV. Each energy had a search for lower electronic states. rev-vdW-DF2's also tested for a magnet, and the other methods have spin only where it found one. Wavenumbers are with the slab held still, so by the reduced mass the stretch of a bond to one of its atoms is too low, by up to about half where that atom is much the lighter. Reactants and products are each at their lowest found, and apart, from runs that aren't among those timed here. Atoms count as bonded within 1.22 times the sum of their covalent radii plus 0.1 Å, and hollows of different stacking aren't told apart.", "search": "The learned potential PET-MAD began 32 scans, and refined the lowest, which it also tried at 24 other places. Another learned potential climbed from 32 copies of the lowest tops. DFT tried 2 of the lowest paths, and a lower one may exist. Moves between sites and conformers are taken to be faster than the step. One calculator jumped between all these structures, which is the likely cause of any warning on its trajectory's energy.", "known_errors": ["Against 15 barriers of small molecules on Ru, Rh, Ir and NiAl, derived from measurements (three are those of functionals that match molecular beams, one of them RPBE), the mean absolute error was 0.41 eV (46% of the mean size) in rev-vdW-DF2, 0.50 (55%) in r²SCAN+rVV10, 0.35 (39%) in optB88-vdW and 0.16 (18%) in RPBE. On average rev-vdW-DF2 put the 7 from the gas 0.56 eV (77%) too low, the 5 splittings on the surface 0.29 eV (31%) too low and the 3 recombinations 0.28 eV (22%) too high. In rev-vdW-DF2, 29 differences between them of over 0.2 eV (0.87 on average) were 58% off, and 86% had the right sign. So rev-vdW-DF2 missed our pass mark (0.2 eV and 25%, with differences under 50% off and 85% right in sign). RPBE met it. Trends between faces are barely tested. No measured case had a halogen, a precursor or a large ligand, or was on Mo or a silicide.", "In all 26 whole reactions that were checked against tabulated enthalpies (of metal halides, carbonyls and RuO₄), all four methods put the way from the gaseous precursor to the film too far uphill, by a mean 1.6 to 1.9 eV a molecule (47% to 57% of the mean size). Their spread doesn't show this error, and how it's shared among the steps is unknown.", "A random 162 steps were searched again on PET-MAD alone, about three times as hard and from another seed. In rev-vdW-DF2 its top was over 0.1 eV lower (about 14% of a typical barrier) in 24, and that much higher in 11. Only 10 of the lower ones were converged saddles that lead to the products, and those were at most 0.5 eV lower.", "As a test of the program alone, VASP made r²SCAN+rVV10 single points on the same structures for 1099 steps of smaller fragments without spin. Its barriers differed from our DFT code's by a mean 0.004 eV (0.6% of their mean size), and by at most 0.03."], "outcome": "The top is a saddle that was converged on DFT's forces, with a negative curvature along its mode. DFT relaxations from its two sides gave the structures before and after it. Those could stop at 0.05 eV/Å, so either may be a shelf and no true minimum.", "top_above_the_reactants_eV": {"rev-vdW-DF2": 0.81, "r²SCAN+rVV10": 0.9, "optB88-vdW": 0.77, "RPBE": 0.79, "range": "0.13 eV, 16% of their mean size (0.13 eV without RPBE)"}, "reaction_energy_eV": {"rev-vdW-DF2": 0.62, "r²SCAN+rVV10": 0.65, "optB88-vdW": 0.59, "RPBE": 0.52, "range": "0.13 eV, 22% of their mean size (0.06 eV without RPBE)", "signs": "agree"}, "rates": {"about": "By transition-state theory, at kT/h over the highest in free energy of the top and the two sides, with no tunnelling, diffusion or count of equivalent paths. Where two fragments meet, a constant is per site, and is to be multiplied by both coverages. The adsorbate's atoms vibrate harmonically on a rigid slab, with imaginary modes and those under 50 cm⁻¹ raised to that, which understates the entropy of what is loosely bound.", "°C": [200, 300, 400], "forward": {"rev-vdW-DF2_zero_point_change_to_the_top_eV": -0.01, "rev-vdW-DF2_prefactor_over_the_top_at_300_°C_per_s": "6.1e+12", "log10_rate_constant_per_s": {"rev-vdW-DF2": [4.1, 5.7, 6.8], "r²SCAN+rVV10": [3.2, 4.9, 6.1], "optB88-vdW": [4.5, 6.0, 7.0], "RPBE": [4.4, 5.9, 6.9], "range": [1.3, 1.1, 0.9], "range_without_RPBE": [1.3, 1.1, 0.9]}}, "backward": {"rev-vdW-DF2_zero_point_change_to_the_top_eV": -0.01, "rev-vdW-DF2_prefactor_over_the_top_at_300_°C_per_s": "2.5e+12", "log10_rate_constant_per_s": {"rev-vdW-DF2": [10.4, 10.8, 11.0], "r²SCAN+rVV10": [9.8, 10.2, 10.6], "optB88-vdW": [10.5, 10.8, 11.1], "RPBE": [9.6, 10.1, 10.4], "range": [0.9, 0.7, 0.7], "range_without_RPBE": [0.7, 0.6, 0.5]}}}, "in_rev-vdW-DF2": {"apart": {"Ru(cyclo[CCHCHCHCHCH])(tmm)*": "Ru to 4 Ru; C to 1 Ru (×6); C to 2 Ru; H to 1 Ru (×2); C to 3 Ru", "Ru(tmm)*": "Ru to 4 Ru; C to 1 Ru; C to 3 Ru; C to 2 Ru", "cyclo[CCHCHCHCHCH]*": "C to 3 Ru; C to 1 Ru (×5)"}, "along_the_path": {"before": {"eV_against_the_top_on_the_structures_mesh": -0.35, "parting_Ru1–C12_Å": 2.1, "bonded": "Ru to 3 Ru; C to 1 Ru (×5); C to 3 Ru (×2); C to 2 Ru (×2)"}, "top": {"eV_against_the_top_on_the_structures_mesh": 0.0, "parting_Ru1–C12_Å": 2.83, "bonded": "Ru to 4 Ru; C to 1 Ru (×6); C to 2 Ru (×3)"}, "after": {"eV_against_the_top_on_the_structures_mesh": -0.01, "parting_Ru1–C12_Å": 3.12, "bonded": "Ru to 4 Ru; C to 1 Ru (×5); C to 2 Ru; C to 3 Ru (×2)"}}, "at_the_top": {"bonds_to_the_slab_Å": {"Ru1–Ru(s)": [2.33, 2.35, 2.73, 3.03], "C5–Ru(s)": [2.2], "C6–Ru(s)": [2.32, 2.33], "C9–Ru(s)": [2.32, 2.36], "C12–Ru(s)": [2.09, 2.37], "C13–Ru(s)": [2.16], "C15–Ru(s)": [2.32], "C17–Ru(s)": [2.24], "C19–Ru(s)": [2.51], "C21–Ru(s)": [2.13]}, "own_bonds_Å": {"Ru1–C2": 2.11, "C2–C5": 1.46, "C5–C6": 1.46, "C6–H7": 1.14, "C5–C9": 1.47, "C12–C13": 1.47, "C13–C15": 1.43, "C15–C17": 1.46, "C17–C19": 1.44, "C12–C21": 1.47, "C19–C21": 1.44}, "bader_charge_e": -1.01, "bader_charges_e": {"Ru1": 0.2, "C2": -0.19, "C5": -0.07, "C6": -0.26, "C9": -0.26, "C12": -0.29, "C13": -0.11, "C15": -0.1, "C17": -0.1, "C19": -0.09, "C21": -0.12}, "work_function_eV": {"clean": 5.29, "with_it": 4.24}, "d_band_centre_of_the_bonded_atoms_when_clean_eV": -1.46, "largest_move_of_a_slab_atom_Å": 0.17, "wavenumbers_cm-1": "43i 88 91 113 139 158 179 189 197 244 259 281 290 368 427 448 451 471 506 549 558 575 580 628 639 669 728 741 773 806 841 856 887 893 921 940 945 955 997 1018 1019 1046 1092 1097 1166 1224 1251 1273 1307 1315 1327 1348 1370 1386 1400 2525 2530 2908 2919 2926 2996 3017 3029 3035 3045 3056", "structure_Å": "Ru1 0.00 0.00 1.80; C2 1.41 0.82 3.14; H3 1.76 -0.03 3.74; H4 0.85 1.55 3.74; C5 2.45 1.42 2.30; C6 2.38 2.82 1.87; H7 3.37 3.36 2.02; H8 1.56 3.40 2.33; C9 3.63 0.66 1.87; H10 3.72 -0.34 2.32; H11 4.60 1.23 2.04; C12 -1.65 -2.31 1.74; C13 -2.98 -2.82 2.11; H14 -3.73 -2.12 2.49; C15 -3.19 -4.23 2.22; H16 -4.15 -4.58 2.61; C17 -2.07 -5.16 2.20; H18 -2.21 -6.13 2.69; C19 -0.75 -4.59 2.21; H20 0.08 -5.22 2.53; C21 -0.53 -3.17 2.12; H22 0.43 -2.77 2.45; Ru(s) -1.89 -1.02 0.11; Ru(s) 0.96 -1.16 0.02; Ru(s) -0.60 1.44 0.04; Ru(s) 2.18 1.29 0.12; Ru(s) 3.50 3.66 0.02; Ru(s) 4.92 1.25 0.03; Ru(s) -0.49 -3.42 0.00; Ru(s) -3.31 -3.39 0.06; Ru(s) -1.88 -5.76 0.05"}}, "notes": ["Whatever has over nine atoms other than H is in a wider cell than the rest. Each energy is taken against its own cell's clean slab."], "doubts": ["Some of these results are doubtful; see the notes after them."], "notes_on_the_results": {"doubts": ["Ru(cyclo[CCHCHCHCHCH])(tmm)* has a ring that lies on the slab, and holds its Ru by only one carbon, so it's well on the way to splitting."]}, "run_times": ["a search for a fragment's poses with the learned potential PET-MAD (122 atoms): 1,575 s on 16 vCPUs (AMD EPYC).", "a search for a step's saddles with the learned potential PET-MAD (122 atoms): 1,882 s on 16 vCPUs (AMD EPYC).", "rev-vdW-DF2 search for a saddle and its ends in our DFT code, with the learned potential PET-MAD choosing the steps (122 atoms): 2,434 s on 16 vCPUs (AMD EPYC).", "rev-vdW-DF2 relaxation of a slab in our DFT code (100 atoms): 82 s on 16 vCPUs (AMD EPYC).", "rev-vdW-DF2 single point on a slab in our DFT code, with a search for lower electronic states, 3 runs (100 to 122 atoms): 47 to 1,544 s each on 16 vCPUs (AMD EPYC).", "r²SCAN+rVV10 single point on a slab in our DFT code, with a search for lower electronic states, 2 runs (100 to 122 atoms): 266 to 510 s each on 16 vCPUs (AMD EPYC).", "optB88-vdW single point on a slab in our DFT code, with a search for lower electronic states, 2 runs (100 to 122 atoms): 78 to 175 s each on 16 vCPUs (AMD EPYC).", "RPBE single point on a slab in our DFT code, with a search for lower electronic states, 2 runs (100 to 122 atoms): 54 to 155 s each on 16 vCPUs (AMD EPYC).", "searches for saddles and their ends with a learned potential, and not DFT (122 atoms): 26 s on one shared H100.", "rev-vdW-DF2 force constants of an adsorbate by finite differences in our DFT code, 4 runs (122 atoms): 1,602 to 1,898 s each on 16 vCPUs (AMD EPYC)."]}